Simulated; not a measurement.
{"formula": "CrMnRu", "space_group": "Imma", "property": "Mössbauer parameters", "of": {"nucleus": "99Ru"}, "method": {"name": "r²SCAN", "program": "dft", "known_error": "In our tests its isomer shifts missed 11 measured ones by 0.06 mm/s on average, of a range of 1.9."}, "notes": ["The parameters are for atoms at rest. Velocities are for the γ ray of 89.4 keV. The coupling is eQVzz, for the excited level's tabulated quadrupole moment Q of +231 mb (Stone, IAEA, INDC(NDS)-0833, 2021).", "The hyperfine field rests on the calculated magnetic order, leaves out its orbital and dipolar parts, which can be as large, and isn't given as a value. In our tests on two oxides, with parallel spins, it was 0.9 and 2.9 times the measured one.", "The isomer shift is against Ru metal, from the density at the nucleus by a straight line that is fitted to the measured shifts of 11 sites. Four of those are complex ions, which we calculated in salts of our own choice. We haven't compared this nucleus's calculated couplings with measured ones.", "The gradients are those of the magnetic state, whose order, uneven filling of the orbitals or slight distortion can give a site a gradient or an asymmetry that the structure's symmetry forbids.", "Where the asymmetry is near 1, the signs and Vzz's axis say little.", "The remaining notes are on the crystal's structure and ground state.", "r²SCAN can give a metal moments that are too large, or that the real one lacks, and can choose the wrong order."], "structure": {"cell": {"a": 4.723, "b": 4.735, "c": 6.551}, "sites": [["Cr", "4c", 0.25, 0.25, 0.25], ["Mn", "4a", 0, 0, 0], ["Ru", "4e", 0, 0.25, 0.628]], "relaxed_in": "r²SCAN", "starting_structure": "a calculated one from the Alexandria database"}, "values": {"sites": {"Ru": {"isomer_shift_mm_per_s": -0.13, "quadrupole_coupling_mm_per_s": -0.11, "Vzz_1e21_V_per_m2": -1.43, "asymmetry": 0.89, "Vzz_axis": "along c", "contact_hyperfine_field_T": null}}}, "ground_state": {"method": "r²SCAN", "program": "dft", "energy_above_hull_meV_per_atom": 307, "magnetic_order": "ferrimagnetic"}, "notes_on_the_results": {"notes": ["At Ru the calculation gives a contact hyperfine field of −5.7 T, counted as positive along the crystal's net spin moment.", "By Löwdin's projections, Ru's d orbitals hold 7.31 electrons, and dxy + dx²−y² − (dxz + dyz)/2 − dz² is −0.02, with z along the axis of Vzz. These counts move charge from anions to cations, so they compare only between sites with like neighbours, and to about 0.03 electron. A positive imbalance makes Vzz more positive, but uneven p orbitals, which aren't counted, often outweigh it."]}, "run_times": {"this_property": ["r²SCAN single point with electric field gradients, 2 runs (6 atoms, spin-polarised): 73 s (14×14×14 k-mesh) and 1.9 min (5,184 k-points) on 16 vCPUs (AMD EPYC).", "r²SCAN single point (6 atoms, 1,296 k-points, spin-polarised): 2.1 min on 4 vCPUs (AMD EPYC).", "Together these used 58 vCPU-minutes."]}}